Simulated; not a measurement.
{"material": "amorphous SiO₂/largely crystalline HfO₂ with an oxide layer of 75% Na and 25% In", "family": "dipole layers between amorphous silica and largely crystalline hafnia", "design": {"dopant": "In", "codopant": "Na", "share": 75}, "added_cations_1e14_per_cm2": {"In": 1.81, "Na": 5.44}, "method": "Learned potentials made this structure. NEP89 quenched the two films, and PET-MAD relaxed them, and then, with every mass set to 25 u, melted the middle of the stack at 5000 K, held it at 3200 K for 4.5 ps, cooled it to 1400 K in 9 ps and then to 100 K, and relaxed it. r²SCAN at 500 eV (PAW, Γ point, dipole correction) then relaxed it for up to 12 steps, towards 0.12 eV/Å. Atoms tagged 0 stayed where the potentials put them, and those tagged 2 moved as one body. The undoped stacks' and crystalline oxides' values were calculated beforehand in the DFT code, with the same PAW files. A threshold shift is the vacuum step of a blank, which is the same stack with a layer of HfO₂, less this stack's.", "check_against_measurements": "This method missed its check: for six elements, differences between mean shifts were 0.32 V off, where 0.25 was allowed and predicting no change gives 0.44. That supports a large change's direction, and not its size. The other quantities are unchecked. No measured shift was compared for In. No measured shift was compared for Na.", "limits": "There is no silicon channel, gate metal or fixed charge, and the layer was put at the interface by hand. The potentials have no explicit long-range electrostatics. PET-MAD's energies favour large dipoles more than r²SCAN's do, so it probably exaggerates differences between layers. The slab's free faces can set its gap. The melt's height is fixed by an assumed volume for each oxide, which the added thickness mostly repeats.", "note": "This is one small glass. Its step scatters from glass to glass by 0.6 to 1.2 V, depending on the layer, so only the mean of many is a prediction. A state's shares are as the DFT code divides it among the atoms, and another division would give other shares.", "zero_of_the_shifts": "The blank only adds HfO₂ to HfO₂, which should shift nothing, yet its vacuum step lies 0.26 ± 0.05 V from that of the stack with no layer, for an unknown cause. So the zero of these shifts is unsure by about that much, and those from the blank were mostly more negative than the measured ones.", "threshold_shift_of_all_cells_V": {"mean": -1.382, "standard_error": 0.087, "cells": 126, "mean_from_the_stack_with_no_layer": -1.115}, "r2SCAN": {"vacuum_step_hafnia_less_silica_eV": 0.005, "slab_gap_eV": 3.142, "highest_filled_state_shares": {"Si": 0.0, "O": 0.95, "Hf": 0.05, "Na": 0.0, "In": 0.0}, "lowest_empty_state_shares": {"Si": 0.07, "O": 0.57, "Hf": 0.02, "Na": 0.04, "In": 0.3}, "threshold_shift_V": -1.246, "largest_force_left_eV_per_angstrom": 0.304, "dopants": {"In": {"effective_coordination_number": 3.54, "oxygen_bond_angstrom": 2.036, "share_of_its_oxygens_on_Si": 0.86, "share_of_its_oxygens_on_Hf": 0.14}, "Na": {"effective_coordination_number": 4.25, "oxygen_bond_angstrom": 2.357, "share_of_its_oxygens_on_Si": 0.54, "share_of_its_oxygens_on_Hf": 0.58}}, "Si_O_Si_bridges": 42, "oxygens_on_one_Si": 12, "O_O_bonds": 0}, "structure_from_the_learned_potentials": {"cell_angstrom": [10.5, 10.5, 28.0], "elements": "Si Si O O O O Si Si O Si Si Si O O Si O O O O O Si Si Si O Si Si O O Si Si O Si O O O O O Si Si O O O O O O O O O O O Si O Si O O O Si O O O Si O O O O O O O O Si Si O O O O O Hf Hf Hf O O O Hf O O O O O Hf O Hf O Hf O O O O Hf O O Hf O Hf Hf Hf O O Hf Hf O Hf O O O O O Hf O O O O O Hf Hf Hf O Hf O Hf O O O O O O Hf O O O O O Hf O Hf O O Na Na O O Na O Na Na In In O Na", "tags": "11101110100010000010101010011111000100001110011001001010010111100110010111211111121212222121212112221222111211222212111221212112221111222222112111111111111111", "positions_angstrom": [[7.529, 7.58, 11.576], [8.121, 1.036, 9.05], [1.993, 5.796, 9.45], [2.651, 1.291, 7.054], [8.98, 5.104, 13.84], [9.921, 3.387, 9.588], [2.978, 8.532, 12.378], [8.625, 1.405, 5.944], [0.178, 4.893, 11.754], [2.862, 2.906, 6.984], [1.826, 6.92, 8.337], [10.411, 3.842, 5.894], [4.311, 7.819, 11.737], [6.499, 3.457, 7.218], [7.624, 4.631, 7.262], [4.256, 3.054, 6.063], [7.015, 5.874, 6.438], [8.949, 10.359, 5.522], [2.984, 9.635, 13.526], [7.37, 8.236, 5.396], [7.257, 9.68, 14.001], [3.783, 0.12, 7.091], [3.053, 4.6, 9.739], [3.461, 9.398, 6.06], [8.38, 3.772, 9.865], [7.291, 8.768, 8.602], [8.755, 1.414, 7.587], [9.182, 10.498, 16.663], [1.36, 3.894, 12.161], [9.418, 0.8, 15.254], [3.588, 2.061, 14.343], [4.808, 6.272, 11.709], [2.096, 7.242, 5.191], [6.136, 8.044, 7.712], [7.091, 1.838, 5.458], [1.943, 4.53, 13.529], [9.135, 4.276, 6.807], [0.604, 6.722, 5.678], [6.324, 7.329, 6.248], [3.176, 3.6, 8.443], [3.841, 1.112, 16.989], [7.368, 8.798, 12.6], [7.484, 2.397, 9.697], [7.843, 4.937, 8.825], [9.776, 2.42, 5.312], [7.616, 8.091, 10.025], [1.514, 8.418, 8.918], [1.421, 3.504, 6.477], [3.222, 7.095, 7.514], [8.43, 0.332, 13.994], [3.409, 7.758, 6.036], [8.639, 8.682, 7.643], [9.188, 5.28, 12.289], [4.869, 7.239, 5.527], [2.435, 9.314, 11.054], [10.0, 7.893, 5.413], [8.78, 8.806, 5.994], [1.562, 0.559, 9.417], [7.026, 10.352, 8.85], [8.195, 4.276, 11.418], [2.773, 5.926, 13.811], [4.264, 5.623, 13.119], [2.415, 3.718, 10.937], [5.224, 0.85, 6.867], [3.758, 9.966, 8.552], [0.9, 2.317, 12.345], [4.352, 5.354, 10.417], [0.204, 5.249, 5.058], [0.657, 6.54, 7.296], [2.402, 9.723, 9.477], [5.748, 2.313, 6.346], [9.231, 0.426, 10.061], [6.265, 2.721, 15.399], [8.827, 7.516, 17.229], [7.967, 2.466, 22.937], [6.343, 9.522, 19.244], [5.057, 1.22, 15.35], [4.9, 4.198, 18.791], [4.938, 7.855, 18.879], [1.105, 0.947, 17.341], [3.763, 2.391, 19.201], [2.717, 5.971, 22.931], [10.288, 7.714, 18.764], [10.408, 2.469, 22.88], [8.966, 6.848, 11.806], [7.969, 5.965, 22.932], [2.71, 9.47, 22.934], [10.362, 7.722, 20.923], [9.113, 7.718, 22.51], [8.739, 4.458, 17.179], [6.526, 9.466, 21.41], [7.531, 8.762, 15.277], [9.114, 0.715, 22.512], [1.058, 5.856, 19.224], [7.64, 4.212, 21.12], [6.252, 7.645, 17.386], [0.955, 9.422, 19.287], [3.86, 0.717, 22.51], [5.112, 0.716, 20.925], [7.642, 0.714, 21.124], [2.342, 2.444, 17.769], [5.113, 7.715, 20.923], [3.86, 7.719, 22.507], [3.863, 4.218, 22.511], [10.227, 0.586, 18.713], [3.882, 9.465, 18.572], [3.536, 4.071, 17.258], [1.277, 5.971, 21.404], [7.612, 9.284, 17.371], [6.212, 5.928, 19.37], [6.527, 5.965, 21.409], [7.641, 7.717, 21.122], [5.112, 4.216, 20.927], [10.364, 0.717, 20.924], [1.082, 7.471, 17.194], [10.409, 5.97, 22.877], [2.187, 5.822, 17.392], [8.981, 9.422, 18.884], [6.284, 2.548, 19.019], [2.39, 7.721, 21.116], [2.392, 0.72, 21.118], [2.869, 6.082, 15.386], [6.526, 2.463, 21.41], [7.501, 2.76, 17.143], [1.274, 9.47, 21.404], [0.994, 2.542, 19.337], [4.998, 0.69, 18.717], [10.405, 9.47, 22.879], [1.277, 2.469, 21.406], [2.715, 2.47, 22.936], [6.252, 4.482, 17.277], [9.022, 2.311, 18.553], [9.022, 5.936, 19.237], [2.159, 7.201, 12.968], [5.151, 9.466, 22.877], [9.114, 4.214, 22.507], [5.157, 2.466, 22.884], [5.159, 5.97, 22.883], [7.962, 9.466, 22.942], [2.391, 4.219, 21.12], [3.769, 6.232, 18.553], [10.105, 4.156, 18.8], [10.363, 4.215, 20.921], [7.576, 6.024, 17.859], [6.438, 0.612, 17.105], [0.399, 0.577, 14.706], [10.24, 4.06, 15.363], [4.837, 4.529, 15.395], [8.923, 2.302, 15.602], [6.411, 6.417, 11.718], [9.204, 7.225, 14.986], [0.991, 4.114, 17.24], [7.758, 2.943, 13.67], [9.953, 8.758, 9.824], [2.051, 0.97, 13.701], [0.285, 1.736, 10.362], [5.83, 10.415, 14.072], [2.15, 9.505, 17.172]]}, "structure_after_r2SCAN": {"cell_angstrom": [10.5, 10.5, 28.0], "elements": "Si Si O O O O Si Si O Si Si Si O O Si O O O O O Si Si Si O Si Si O O Si Si O Si O O O O O Si Si O O O O O O O O O O O Si O Si O O O Si O O O Si O O O O O O O O Si Si O O O O O Hf Hf Hf O O O Hf O O O O O Hf O Hf O Hf O O O O Hf O O Hf O Hf Hf Hf O O Hf Hf O Hf O O O O O Hf O O O O O Hf Hf Hf O Hf O Hf O O O O O O Hf O O O O O Hf O Hf O O Na Na O O Na O Na Na In In O Na", "tags": "11101110100010000010101010011111000100001110011001001010010111100110010111211111121212222121212112221222111211222212111221212112221111222222112111111111111111", "positions_angstrom": [[7.646, 7.376, 11.4], [8.146, 1.019, 9.055], [1.994, 5.778, 9.435], [2.651, 1.291, 7.054], [9.208, 5.164, 13.758], [9.972, 3.315, 9.482], [3.16, 8.401, 12.386], [8.625, 1.405, 5.944], [0.372, 4.832, 11.674], [2.862, 2.906, 6.984], [1.826, 6.92, 8.337], [10.411, 3.842, 5.894], [4.529, 7.717, 11.768], [6.499, 3.457, 7.218], [7.624, 4.631, 7.262], [4.256, 3.054, 6.063], [7.015, 5.874, 6.438], [8.949, 10.359, 5.522], [3.081, 9.413, 13.603], [7.37, 8.236, 5.396], [7.314, 9.38, 13.762], [3.783, 0.12, 7.091], [3.09, 4.609, 9.714], [3.461, 9.398, 6.06], [8.453, 3.742, 9.815], [7.291, 8.768, 8.602], [8.755, 1.414, 7.587], [9.423, 10.265, 16.242], [1.508, 3.805, 12.159], [9.489, 0.502, 14.783], [3.682, 1.816, 14.222], [4.953, 6.165, 11.563], [2.096, 7.242, 5.191], [6.136, 8.044, 7.712], [7.091, 1.838, 5.458], [2.069, 4.431, 13.545], [9.135, 4.276, 6.807], [0.604, 6.722, 5.678], [6.324, 7.329, 6.248], [3.176, 3.6, 8.443], [4.139, 0.682, 16.655], [7.472, 8.639, 12.328], [7.516, 2.388, 9.689], [7.843, 4.937, 8.825], [9.776, 2.42, 5.312], [7.679, 7.953, 9.897], [1.518, 8.411, 8.934], [1.421, 3.504, 6.477], [3.222, 7.095, 7.514], [8.23, 0.237, 13.732], [3.409, 7.758, 6.036], [8.639, 8.682, 7.643], [9.39, 5.225, 12.204], [4.869, 7.239, 5.527], [2.636, 9.165, 11.047], [10.0, 7.893, 5.413], [8.78, 8.806, 5.994], [1.61, 0.512, 9.554], [7.026, 10.352, 8.85], [8.38, 4.178, 11.397], [3.024, 5.763, 13.678], [4.419, 5.359, 12.876], [2.59, 3.707, 10.956], [5.224, 0.85, 6.867], [3.758, 9.966, 8.552], [0.979, 2.282, 12.37], [4.436, 5.393, 10.212], [0.204, 5.249, 5.058], [0.657, 6.54, 7.296], [2.448, 9.678, 9.526], [5.748, 2.313, 6.346], [9.253, 0.408, 10.055], [6.533, 2.366, 15.012], [9.181, 7.232, 16.852], [8.378, 2.101, 22.496], [6.732, 9.153, 18.813], [5.282, 0.894, 15.028], [5.279, 3.851, 18.376], [5.32, 7.468, 18.461], [1.448, 0.673, 16.607], [4.144, 2.052, 18.767], [3.129, 5.605, 22.49], [10.651, 7.397, 18.345], [10.82, 2.103, 22.439], [9.127, 6.733, 11.578], [8.38, 5.599, 22.491], [3.122, 9.104, 22.493], [10.774, 7.356, 20.482], [9.525, 7.352, 22.069], [9.091, 4.085, 16.8], [6.938, 9.1, 20.968], [7.889, 8.473, 14.928], [9.526, 0.35, 22.071], [1.442, 5.519, 18.827], [8.051, 3.847, 20.679], [6.606, 7.289, 16.952], [1.362, 9.117, 18.782], [4.272, 0.352, 22.069], [5.524, 0.35, 20.484], [8.053, 0.348, 20.683], [2.725, 2.111, 17.306], [5.525, 7.35, 20.482], [4.272, 7.353, 22.066], [4.275, 3.852, 22.07], [10.646, 0.26, 18.183], [4.263, 9.077, 18.192], [3.897, 3.732, 16.844], [1.689, 5.605, 20.963], [7.941, 8.958, 17.007], [6.625, 5.576, 18.93], [6.938, 5.599, 20.968], [8.052, 7.352, 20.681], [5.524, 3.851, 20.486], [10.776, 0.352, 20.483], [1.398, 7.1, 16.762], [10.821, 5.604, 22.436], [2.553, 5.476, 17.072], [9.381, 9.143, 18.455], [6.677, 2.194, 18.586], [2.802, 7.356, 20.674], [2.804, 0.355, 20.677], [3.369, 5.958, 15.201], [6.938, 2.098, 20.969], [7.831, 2.423, 16.738], [1.686, 9.105, 20.964], [1.38, 2.089, 18.848], [5.35, 0.316, 18.332], [10.816, 9.105, 22.438], [1.689, 2.104, 20.966], [3.127, 2.104, 22.494], [6.612, 4.141, 16.853], [9.404, 1.953, 18.116], [9.416, 5.593, 18.788], [2.348, 7.015, 12.86], [5.563, 9.1, 22.436], [9.526, 3.849, 22.066], [5.569, 2.1, 22.442], [5.571, 5.604, 22.442], [8.374, 9.101, 22.501], [2.803, 3.854, 20.679], [4.155, 5.832, 18.229], [10.461, 3.793, 18.378], [10.775, 3.85, 20.48], [7.963, 5.686, 17.41], [6.723, 0.272, 16.691], [0.227, -0.047, 13.903], [10.515, 3.896, 15.028], [5.192, 4.257, 15.01], [9.29, 2.061, 15.125], [6.56, 6.2, 11.546], [9.911, 7.306, 14.737], [1.351, 3.791, 16.841], [7.961, 2.669, 13.289], [10.018, 8.743, 10.064], [2.056, 0.709, 13.982], [0.305, 1.71, 10.439], [5.793, 9.856, 13.91], [2.6, 9.12, 16.719]]}, "run_times": ["melt and quench of 2 cells with the learned potential PET-MAD, 64 runs (158 atoms): 2,750 to 7,012 s each on 4 vCPUs (AMD EPYC, Intel Xeon).", "r²SCAN relaxation, 126 runs (158 atoms): 117 to 786 s each on 16 vCPUs (AMD EPYC, Intel Xeon).", "HSE06 single point, 4 runs (158 atoms): 365 to 646 s each on 16 vCPUs (AMD EPYC)."]}